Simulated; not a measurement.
{"formula": "Zn5Ga7", "space_group": "C2/m", "property": "plasma frequency and Fermi velocity", "method": {"name": "r²SCAN", "program": "Our DFT code and BoltzTraP2 26.3.1", "known_error": "In our tests on 28 metals, its plasma frequencies missed the measured ones by 13% in the median and were mostly too high, most of all in the magnets Fe and FeSn, at 1.7 and 2.6 times the measured."}, "notes": ["BoltzTraP2 interpolated the bands from 14080 irreducible k-points. The sums over the Fermi surface are at 300 K, without spin–orbit coupling. The plasma frequency is Drude's, unscreened. All electrons are taken to have one mean free path λ, which isn't calculated. Correlations that make electrons heavier are left out."], "values": {"plasma_frequency_eV": 8.99, "rms_fermi_velocity_1e5_m_per_s": 12.7, "resistivity_times_mean_free_path_1e-16_ohm_m2": 8.26, "lowest_plasma_frequency_eV": 7.87, "highest_plasma_frequency_eV": 9.62, "resistivity_times_mean_free_path_along_best_axis_1e-16_ohm_m2": 7.15, "resistivity_times_mean_free_path_along_worst_axis_1e-16_ohm_m2": 10.4}, "structure": {"cell": {"a": 12.101, "b": 4.02, "c": 9.041, "beta": 117.86}, "sites": [["Zn", "2a", 0, 0, 0], ["Zn", "4i", 0.1712, 0, 0.4987], ["Zn", "4i", 0.2568, 0, 0.2534], ["Ga", "2d", 0, 0.5, 0.5], ["Ga", "4i", 0.0722, 0, 0.7416], ["Ga", "4i", 0.3375, 0, 0.0077], ["Ga", "4i", 0.4017, 0, 0.7501]], "relaxed_in": "r²SCAN", "starting_structure": "a calculated one from the Alexandria database"}, "ground_state": {"method": "r²SCAN", "program": "our DFT code", "energy_above_hull_meV_per_atom": 109, "magnetic_order": "none"}, "repeats": [{"of": "a sum over the Fermi surface", "report": ["Fermi surface at 300 K, on the structure that our DFT code relaxed, by BoltzTraP2 on VASP's bands in r²SCAN without spin–orbit coupling.", "The plasma frequency is 9.61 eV along b, 9.36 at 12° from c and 7.86 at 12° from the normal to the bc plane, with a root mean square of 8.98. The root-mean-square velocity is 12.7 × 10⁵ m/s. On its own k-mesh and at 300 K, this sum has 0.31 states per eV and atom at the Fermi level.", "With one mean free path for all electrons, the resistivity times that path is 7.16 × 10⁻¹⁶ Ω m² along b, 7.87 at 11° from c and 10.4 at 11° from the normal to the bc plane, with a harmonic mean of 8.27.", "Each run chooses its own uniform k-mesh, which here has 55,506 points, so part of any difference from another run may be the mesh's."], "run_times": {"this_calculation": ["BoltzTraP2, band interpolation and Boltzmann transport, 4 runs (12 atoms): from 18 s (9 bands, 826 irreducible k-points) to 57 s (9 bands, 2,093 irreducible k-points) on 4 vCPUs, summing to 1.9 min.", "BoltzTraP2, band interpolation and Boltzmann transport, 2 runs (12 atoms, 9 bands): 2.0 min (6,282 irreducible k-points) and 10 min (14,080 irreducible k-points) on 32 vCPUs (AMD EPYC)."]}}], "notes_on_the_results": {"notes": ["The plasma frequency is 9.62 eV along b, 9.37 at 12° from c and 7.87 at 12° from the normal to the bc plane, with a root mean square of 8.99. On their own k-mesh, these sums have 0.31 states per eV and atom at the Fermi level.", "The resistivity times λ is 7.15 × 10⁻¹⁶ Ω m² along b, 7.86 at 11° from c and 10.4 at 11° from the normal to the bc plane, with a harmonic mean of 8.26."]}, "run_times": {"this_property": ["Our DFT code, r²SCAN single point with band energies, 22 runs (12 atoms, 240 k-points): from 11 s (bands at 111 k-points) to 49 s (bands at 1,760 k-points) on 16 vCPUs (AMD EPYC), summing to 13 min.", "BoltzTraP2, band interpolation and Boltzmann transport, 4 runs (12 atoms): from 20 s (8 bands, 111 irreducible k-points) to 27 s (9 bands, 2,093 irreducible k-points) on 4 vCPUs (AMD EPYC), summing to 90 s.", "BoltzTraP2, band interpolation and Boltzmann transport, 2 runs (12 atoms, 9 bands): 1.8 min (6,282 irreducible k-points) and 9.5 min (14,080 irreducible k-points) on 32 vCPUs.", "Together these used 9.6 vCPU-hours."]}}